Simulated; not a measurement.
{"formula": "Ba2MgGe2O7", "space_group": "P-42_1m", "property": "lattice thermal conductivity", "of": {"temperature_K": 300}, "method": {"name": "the phonons' Boltzmann equation with three-phonon, four-phonon and isotope scattering, and wave-like tunnelling between branches, on forces from r²SCAN", "program": "The DFT code, phono3py 4.13 and FourPhonon 1.3, with our own scripts for the force constants", "known_error": "In our test of r²SCAN near 300 K on 44 crystals that are bonded in three dimensions, it lay typically 13% above single crystals' measured values and 50% above polycrystals', and one in ten was off by a factor of 2."}, "notes": ["The crystal is taken as perfectly ordered, and any mixing of its elements on one kind of site, as in a solid solution, would usually lower the conductivity, and greatly if their masses differ widely.", "The conductivity is a mean over directions, for the perfect lattice as it is at 0 K, whether or not that survives to this temperature.", "The force constants were fitted to the forces in 58 randomly displaced supercells, with Born charges found by perturbation theory with r²SCAN.", "The strongest bonds set the cubic forces' share, which says little of a loosely held atom.", "The carriers' medians are weighted by the heat that each mode carries, and that of the free path needn't be the product of the other two. These medians follow whichever modes still carry the heat, so more scattering can raise them.", "Branches are counted from the lowest at each wavevector.", "The phonons' mesh has 225 wavevectors, and a listed mode's share of the heat is that of all its equivalent wavevectors together. The modes nearest Γ also stand for the longer waves that the mesh misses, so their shares, and those of the lowest frequencies, depend on the mesh.", "Tunnelling between branches is in the conductivity, and is left out of the shares of the heat and of the medians.", "The grains' walls are taken to scatter every phonon. The values by axis within one grain have the bulk crystal's tunnelling.", "An element's sites are numbered in the order in which the structure lists them.", "Wavevectors q are in the reciprocal axes of the conventional cell.", "The remaining notes are on the crystal's structure and ground state.", "The gap in r²SCAN is typically 20 to 30% too narrow, by our tests."], "values": {"conductivity_W_per_m_K": 2.6, "conductivity_by_axis_W_per_m_K": {"a": 2.8, "b": 2.8, "c": 2.2}, "isotopically_pure_conductivity_W_per_m_K": 2.7, "conductivity_in_100_nm_grains_W_per_m_K": 1.8, "conductivity_by_axis_within_one_100_nm_grain_W_per_m_K": {"a": 1.9, "b": 1.9, "c": 1.6}, "frequency_below_which_heat_is_carried_in_100_nm_grains_cm-1": {"50%": 53, "90%": 311}, "percent_of_heat_by_the_lowest_three_branches_in_100_nm_grains": 59, "lattice_thermal_diffusivity_mm2_per_s": 1.3, "isochoric_heat_capacity_MJ_per_m3_K": 1.96, "heat_carriers": {"median_free_path_nm": 45, "median_speed_km_per_s": 2.4, "median_lifetime_ps": 15, "percent_of_heat_capacity_that_carries_half_the_heat": 0.4}, "frequency_below_which_heat_is_carried_cm-1": {"50%": 39, "90%": 239}, "percent_of_heat_by_frequency_cm-1": {"0 to 50": 63, "50 to 100": 18, "100 to 150": 6, "150 to 200": 2, "200 to 250": 2, "250 to 300": 3, "300 to 350": 2, "350 to 400": 2, "over 400": 3}, "percent_of_heat_by_branch": {"1": 24, "2": 31, "3": 18, "4": 4, "5": 1, "6": 1, "7 to 72": 22}, "modes_that_carry_the_most_heat": [{"branch": 2, "at": "q = (1/5, 0, 0)", "equivalent_wavevectors": 4, "frequency_cm-1": 24, "speed_km_per_s": 2.9, "lifetime_ps": 90, "percent_of_heat": 12.1}, {"branch": 1, "at": "q = (1/5, 0, 1/9)", "equivalent_wavevectors": 8, "frequency_cm-1": 27, "speed_km_per_s": 2.4, "lifetime_ps": 54, "percent_of_heat": 8.4}, {"branch": 3, "at": "q = (1/5, 0, 0)", "equivalent_wavevectors": 4, "frequency_cm-1": 40, "speed_km_per_s": 4.5, "lifetime_ps": 22, "percent_of_heat": 7.4}, {"branch": 2, "at": "q = (1/5, 0, 1/9)", "equivalent_wavevectors": 8, "frequency_cm-1": 30, "speed_km_per_s": 2.7, "lifetime_ps": 24, "percent_of_heat": 4.7}, {"branch": 3, "at": "q = (0, 0, 1/9)", "equivalent_wavevectors": 2, "frequency_cm-1": 34, "speed_km_per_s": 5.0, "lifetime_ps": 26, "percent_of_heat": 4.3}, {"branch": 1, "at": "q = (1/5, 1/5, 0)", "equivalent_wavevectors": 4, "frequency_cm-1": 30, "speed_km_per_s": 2.4, "lifetime_ps": 42, "percent_of_heat": 3.4}, {"branch": 3, "at": "q = (1/5, 1/5, 0)", "equivalent_wavevectors": 4, "frequency_cm-1": 56, "speed_km_per_s": 4.0, "lifetime_ps": 14, "percent_of_heat": 2.9}, {"branch": 2, "at": "q = (1/5, 1/5, 1/9)", "equivalent_wavevectors": 8, "frequency_cm-1": 35, "speed_km_per_s": 2.4, "lifetime_ps": 22, "percent_of_heat": 2.9}], "heat_capacity_weighted_anharmonic_linewidth_percent_of_frequency": 2.7, "cubic_forces_at_classical_thermal_displacements_percent_of_harmonic": 16, "four_phonon_percent_of_heat_carrying_phonons_scattering": 9, "tunnelling_percent_of_conductivity": 15}, "structure": {"cell": {"a": 8.388, "c": 5.562}, "sites": [["Ba", "4e", 0.1651, 0.6651, 0.4911], ["Mg", "2a", 0, 0, 0], ["Ge", "4e", 0.3589, 0.8589, 0.0421], ["O", "2c", 0, 0.5, 0.8394], ["O", "4e", 0.3612, 0.8612, 0.7315], ["O", "8f", 0.0792, 0.1829, 0.8142]], "relaxed_in": "r²SCAN", "starting_structure": "a calculated one from the Materials Project"}, "ground_state": {"method": "r²SCAN", "program": "dft", "energy_above_hull_meV_per_atom": 0, "magnetic_order": "none"}, "notes_on_the_results": {"notes": ["The conductivity would be 9% higher without four-phonon scattering, and unchanged in the relaxation-time approximation.", "Our own correction for the longest sound waves, which phono3py's mesh samples poorly, gives 18% of the conductivity.", "Tunnelling isn't calculated again for the mean values without four-phonon scattering, with one isotope of each element and in grains, but is held at 0.39 W/(m K).", "By the fitted force constants, the lowest optical mode at Γ is 58 cm⁻¹, moving the atoms mostly perpendicular to c, with 96% of its kinetic energy on Ba; and the lowest mode of the waves that double the cell, at X, is 49 cm⁻¹, moving the atoms mostly along c, with 56% of its kinetic energy on Ba, 20% on Ge and 20% on O (12% on O3).", "A separate calculation of its harmonic spectrum, by frozen waves, found no imaginary mode at its own wavevectors."]}, "run_times": {"this_property": ["Drawing of randomly displaced supercells: 2 s on 4 vCPUs (Intel Xeon).", "r²SCAN single point, 62 runs: from 8 s (72 atoms, 3 k-points) to 29 s (120 atoms, 4 k-points) on 16 vCPUs (AMD EPYC), summing to 18 min.", "r²SCAN DFPT permittivity and Born charges with their ground state (24 atoms, 24 k-points, further k-points of its own for the field's response): 22 s on 16 vCPUs (AMD EPYC).", "phono3py and FourPhonon, phonon Boltzmann transport with three-phonon scattering and randomly sampled four-phonon processes, after a fit of force constants to given forces (24 atoms, 225 three-phonon q-points): 3.0 min on 16 vCPUs (Intel Xeon).", "Together these used 5.6 vCPU-hours."]}}